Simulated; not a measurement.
{"material": "amorphous Lu₀.₇Hf₀.₃O₁.₆₅ on GaN", "family": "amorphous insulators on GaN and silicon carbide", "design": {"channel": "GaN", "host": "Lu", "guest": "Hf", "share": 0.3, "nitrogen": 0}, "what": "one periodic stack of amorphous Lu₀.₇Hf₀.₃O₁.₆₅ and GaN(0001), with two interfaces", "formula": "Ga120Hf12Lu28H18N120O75", "method": "Quenched from the melt with the learned potential PET-MAD, and partly relaxed in r²SCAN with the channel's inner planes held. The barriers use this stack's line-up, HSE06 edges for the channel, and dielectric-dependent PBE0 edges for the vibrating glass. The channel is two mirrored halves, whose backs are capped with hydrogen and face each other across a gap.", "check_against_measurements": {"summary": "Barriers for holes were compared with 18 photoemission values from three groups, mostly of simple oxides on GaN. A change of insulator within one group's values was 0.63 eV off, against 1.03 eV for predicting no change, but among the metal oxides alone it was hardly better than predicting no change. Barriers for electrons failed the same check (1.6 eV off, no better than no change), and oxynitrides, the interface's own dipole and the other properties are unchecked.", "properties": {"barrier for holes": {"bar": "missed, with an error in a change of 0.63 eV, where 0.5 was allowed and predicting no change gives 1.03", "least_change_taken_as_resolved": "0.65 eV"}}, "failed": {"barrier for electrons": "an error in a change of 1.63 eV, against a bar of 0.50 and 1.60 for predicting no change"}}, "known_limit": "Against 12 measured cases on GaN and SiC, ten of this method's conduction edges were within about 0.8 eV, as often high as low. MgO's was about 3 eV too low, and that of an oxide of Al and Ti 1.5 eV too high. So a change in the barrier for electrons between insulators was no better than predicting none.", "caveats": ["By our own rule, a cell is partly crystallised if its cations' strongest Bragg peak is over half a perfect crystal's. Glassy ones have 0.15 to 0.4 of it, and some lie between.", "The hybrid's gaps of these glasses can miss those of real films by about 2 eV either way. Silica's is 9.9 eV against a measured 8.9 (Afanas'ev and Stesmans, 2000), and MgO's barriers on GaN are 2.3 eV for holes and 0.1 for electrons, against a measured 1.2 and 2.8 (Supardan and colleagues, 2019)."], "quench_ps": 13.8, "partly_crystallised": false, "strongest_bragg_peak_of_the_cations": 0.492, "barriers_ev": {"electrons": 1.602, "holes": 1.04}, "r2scan_gap_at_one_k_point_ev": 2.022, "largest_force_left_ev_angstrom": 0.046, "structure_from_learned_potential": {"lattice_angstrom": [[9.567, 5.524, 0.0], [-9.567, 5.524, 0.0], [0.0, 0.0, 44.954]], "sites_fractional": [["Ga", 0.9985, 0.4992, 0.6244], ["Ga", 0.1677, 0.8373, 0.6255], ["Ga", 0.9964, 0.9969, 0.6234], ["Ga", 0.1637, 0.3322, 0.6249], ["Ga", 0.333, 0.6685, 0.6158], ["Ga", 0.3323, 0.1673, 0.6249], ["Ga", 0.4971, 0.5016, 0.6242], ["Ga", 0.6703, 0.8336, 0.6257], ["Ga", 0.501, 0.0011, 0.6247], ["Ga", 0.6647, 0.3298, 0.6241], ["Ga", 0.8278, 0.6612, 0.6259], ["Ga", 0.8313, 0.1642, 0.6248], ["N", 0.1651, 0.6681, 0.61], ["N", 0.3341, 0.0008, 0.6101], ["N", 0.1652, 0.1663, 0.61], ["N", 0.3301, 0.4995, 0.6093], ["N", 0.5025, 0.8341, 0.6101], ["N", 0.4987, 0.3344, 0.6104], ["N", 0.6649, 0.6664, 0.6101], ["N", 0.8317, 0.9999, 0.6093], ["N", 0.6655, 0.1652, 0.6095], ["N", 0.832, 0.4986, 0.6101], ["N", 0.9971, 0.8277, 0.6107], ["N", 0.9983, 0.3326, 0.6103], ["Ga", 0.1643, 0.6669, 0.5656], ["Ga", 0.3335, 0.0003, 0.5668], ["Ga", 0.1666, 0.1664, 0.5667], ["Ga", 0.3329, 0.4978, 0.5654], ["Ga", 0.503, 0.8359, 0.5658], ["Ga", 0.4999, 0.333, 0.5668], ["Ga", 0.667, 0.667, 0.5668], ["Ga", 0.8333, 0.0004, 0.5664], ["Ga", 0.667, 0.1669, 0.5664], ["Ga", 0.8327, 0.5001, 0.5667], ["Ga", 0.9992, 0.8321, 0.567], ["Ga", 0.9996, 0.3328, 0.5668], ["N", 0.0, 0.5, 0.5521], ["N", 0.1667, 0.8333, 0.5521], ["N", 0.0, 0.0, 0.5521], ["N", 0.1667, 0.3333, 0.5521], ["N", 0.3333, 0.6667, 0.5521], ["N", 0.3333, 0.1667, 0.5521], ["N", 0.5, 0.5, 0.5521], ["N", 0.6667, 0.8333, 0.5521], ["N", 0.5, 0.0, 0.5521], ["N", 0.6667, 0.3333, 0.5521], ["N", 0.8333, 0.6667, 0.5521], ["N", 0.8333, 0.1667, 0.5521], ["Ga", 0.0, 0.5, 0.5086], ["Ga", 0.1667, 0.8333, 0.5086], ["Ga", 0.0, 0.0, 0.5086], ["Ga", 0.1667, 0.3333, 0.5086], ["Ga", 0.3333, 0.6667, 0.5086], ["Ga", 0.3333, 0.1667, 0.5086], ["Ga", 0.5, 0.5, 0.5086], ["Ga", 0.6667, 0.8333, 0.5086], ["Ga", 0.5, 0.0, 0.5086], ["Ga", 0.6667, 0.3333, 0.5086], ["Ga", 0.8333, 0.6667, 0.5086], ["Ga", 0.8333, 0.1667, 0.5086], ["N", 0.1667, 0.6667, 0.4943], ["N", 0.3333, 1.0, 0.4943], ["N", 0.1667, 0.1667, 0.4943], ["N", 0.3333, 0.5, 0.4943], ["N", 0.5, 0.8333, 0.4943], ["N", 0.5, 0.3333, 0.4943], ["N", 0.6667, 0.6667, 0.4943], ["N", 0.8333, 1.0, 0.4943], ["N", 0.6667, 0.1667, 0.4943], ["N", 0.8333, 0.5, 0.4943], ["N", 0.0, 0.8333, 0.4943], ["N", 1.0, 0.3333, 0.4943], ["Ga", 0.1667, 0.6667, 0.4508], ["Ga", 0.3333, 1.0, 0.4508], ["Ga", 0.1667, 0.1667, 0.4508], ["Ga", 0.3333, 0.5, 0.4508], ["Ga", 0.5, 0.8333, 0.4508], ["Ga", 0.5, 0.3333, 0.4508], ["Ga", 0.6667, 0.6667, 0.4508], ["Ga", 0.8333, 1.0, 0.4508], ["Ga", 0.6667, 0.1667, 0.4508], ["Ga", 0.8333, 0.5, 0.4508], ["Ga", 0.0, 0.8333, 0.4508], ["Ga", 1.0, 0.3333, 0.4508], ["N", 0.0, 0.5, 0.4366], ["N", 0.1667, 0.8333, 0.4366], ["N", 0.0, 0.0, 0.4366], ["N", 0.1667, 0.3333, 0.4366], ["N", 0.3333, 0.6667, 0.4366], ["N", 0.3333, 0.1667, 0.4366], ["N", 0.5, 0.5, 0.4366], ["N", 0.6667, 0.8333, 0.4366], ["N", 0.5, 0.0, 0.4366], ["N", 0.6667, 0.3333, 0.4366], ["N", 0.8333, 0.6667, 0.4366], ["N", 0.8333, 0.1667, 0.4366], ["Ga", 0.0, 0.5, 0.393], ["Ga", 0.1667, 0.8333, 0.393], ["Ga", 0.0, 0.0, 0.393], ["Ga", 0.1667, 0.3333, 0.393], ["Ga", 0.3333, 0.6667, 0.393], ["Ga", 0.3333, 0.1667, 0.393], ["Ga", 0.5, 0.5, 0.393], ["Ga", 0.6667, 0.8333, 0.393], ["Ga", 0.5, 0.0, 0.393], ["Ga", 0.6667, 0.3333, 0.393], ["Ga", 0.8333, 0.6667, 0.393], ["Ga", 0.8333, 0.1667, 0.393], ["N", 0.1667, 0.6667, 0.3788], ["N", 0.3333, 1.0, 0.3788], ["N", 0.1667, 0.1667, 0.3788], ["N", 0.3333, 0.5, 0.3788], ["N", 0.5, 0.8333, 0.3788], ["N", 0.5, 0.3333, 0.3788], ["N", 0.6667, 0.6667, 0.3788], ["N", 0.8333, 1.0, 0.3788], ["N", 0.6667, 0.1667, 0.3788], ["N", 0.8333, 0.5, 0.3788], ["N", 0.0, 0.8333, 0.3788], ["N", 1.0, 0.3333, 0.3788], ["H", 0.3333, 1.0, 0.3561], ["H", 0.1667, 0.1667, 0.3561], ["H", 0.3333, 0.5, 0.3561], ["H", 0.5, 0.8333, 0.3561], ["H", 0.6667, 0.6667, 0.3561], ["H", 0.6667, 0.1667, 0.3561], ["H", 0.8333, 0.5, 0.3561], ["H", 0.0, 0.8333, 0.3561], ["H", 1.0, 0.3333, 0.3561], ["Ga", 0.9971, 0.4957, 0.0018], ["Ga", 0.1681, 0.8411, 0.0022], ["Ga", 0.9965, 0.0013, 0.002], ["Ga", 0.1667, 0.3334, 0.9999], ["Ga", 0.3255, 0.6704, 0.9997], ["Ga", 0.3308, 0.1666, 0.9998], ["Ga", 0.4969, 0.5047, 0.999], ["Ga", 0.6648, 0.8332, 0.9979], ["Ga", 0.4956, 0.0004, 0.0004], ["Ga", 0.6654, 0.3342, 0.0084], ["Ga", 0.8386, 0.6713, 0.9979], ["Ga", 0.831, 0.1634, 0.0017], ["N", 0.1593, 0.6677, 0.0152], ["N", 0.3354, 0.0058, 0.0157], ["N", 0.1673, 0.1689, 0.0148], ["N", 0.3301, 0.5032, 0.0139], ["N", 0.498, 0.8338, 0.0134], ["N", 0.4979, 0.3362, 0.0135], ["N", 0.6681, 0.6674, 0.0126], ["N", 0.8272, 0.9971, 0.0152], ["N", 0.6646, 0.1664, 0.0151], ["N", 0.832, 0.502, 0.0146], ["N", 0.999, 0.8358, 0.0152], ["N", 0.9988, 0.3301, 0.015], ["Ga", 0.1665, 0.6672, 0.0581], ["Ga", 0.3338, 0.0009, 0.0584], ["Ga", 0.1667, 0.1671, 0.0579], ["Ga", 0.3326, 0.5005, 0.0574], ["Ga", 0.5002, 0.8329, 0.0572], ["Ga", 0.4974, 0.3338, 0.0583], ["Ga", 0.6674, 0.6673, 0.0567], ["Ga", 0.8321, 0.9987, 0.0581], ["Ga", 0.6664, 0.1647, 0.059], ["Ga", 0.8353, 0.5028, 0.0587], ["Ga", 0.9998, 0.8335, 0.0581], ["Ga", 0.0005, 0.3327, 0.0581], ["N", 0.0, 0.5, 0.072], ["N", 0.1667, 0.8333, 0.072], ["N", 0.0, 0.0, 0.072], ["N", 0.1667, 0.3333, 0.072], ["N", 0.3333, 0.6667, 0.072], ["N", 0.3333, 0.1667, 0.072], ["N", 0.5, 0.5, 0.072], ["N", 0.6667, 0.8333, 0.072], ["N", 0.5, 0.0, 0.072], ["N", 0.6667, 0.3333, 0.072], ["N", 0.8333, 0.6667, 0.072], ["N", 0.8333, 0.1667, 0.072], ["Ga", 0.0, 0.5, 0.1155], ["Ga", 0.1667, 0.8333, 0.1155], ["Ga", 0.0, 0.0, 0.1155], ["Ga", 0.1667, 0.3333, 0.1155], ["Ga", 0.3333, 0.6667, 0.1155], ["Ga", 0.3333, 0.1667, 0.1155], ["Ga", 0.5, 0.5, 0.1155], ["Ga", 0.6667, 0.8333, 0.1155], ["Ga", 0.5, 0.0, 0.1155], ["Ga", 0.6667, 0.3333, 0.1155], ["Ga", 0.8333, 0.6667, 0.1155], ["Ga", 0.8333, 0.1667, 0.1155], ["N", 0.1667, 0.6667, 0.1298], ["N", 0.3333, 1.0, 0.1298], ["N", 0.1667, 0.1667, 0.1298], ["N", 0.3333, 0.5, 0.1298], ["N", 0.5, 0.8333, 0.1298], ["N", 0.5, 0.3333, 0.1298], ["N", 0.6667, 0.6667, 0.1298], ["N", 0.8333, 1.0, 0.1298], ["N", 0.6667, 0.1667, 0.1298], ["N", 0.8333, 0.5, 0.1298], ["N", 0.0, 0.8333, 0.1298], ["N", 1.0, 0.3333, 0.1298], ["Ga", 0.1667, 0.6667, 0.1733], ["Ga", 0.3333, 1.0, 0.1733], ["Ga", 0.1667, 0.1667, 0.1733], ["Ga", 0.3333, 0.5, 0.1733], ["Ga", 0.5, 0.8333, 0.1733], ["Ga", 0.5, 0.3333, 0.1733], ["Ga", 0.6667, 0.6667, 0.1733], ["Ga", 0.8333, 1.0, 0.1733], ["Ga", 0.6667, 0.1667, 0.1733], ["Ga", 0.8333, 0.5, 0.1733], ["Ga", 0.0, 0.8333, 0.1733], ["Ga", 1.0, 0.3333, 0.1733], ["N", 0.0, 0.5, 0.1876], ["N", 0.1667, 0.8333, 0.1876], ["N", 0.0, 0.0, 0.1876], ["N", 0.1667, 0.3333, 0.1876], ["N", 0.3333, 0.6667, 0.1876], ["N", 0.3333, 0.1667, 0.1876], ["N", 0.5, 0.5, 0.1876], ["N", 0.6667, 0.8333, 0.1876], ["N", 0.5, 0.0, 0.1876], ["N", 0.6667, 0.3333, 0.1876], ["N", 0.8333, 0.6667, 0.1876], ["N", 0.8333, 0.1667, 0.1876], ["Ga", 0.0, 0.5, 0.2311], ["Ga", 0.1667, 0.8333, 0.2311], ["Ga", 0.0, 0.0, 0.2311], ["Ga", 0.1667, 0.3333, 0.2311], ["Ga", 0.3333, 0.6667, 0.2311], ["Ga", 0.3333, 0.1667, 0.2311], ["Ga", 0.5, 0.5, 0.2311], ["Ga", 0.6667, 0.8333, 0.2311], ["Ga", 0.5, 0.0, 0.2311], ["Ga", 0.6667, 0.3333, 0.2311], ["Ga", 0.8333, 0.6667, 0.2311], ["Ga", 0.8333, 0.1667, 0.2311], ["N", 0.1667, 0.6667, 0.2453], ["N", 0.3333, 1.0, 0.2453], ["N", 0.1667, 0.1667, 0.2453], ["N", 0.3333, 0.5, 0.2453], ["N", 0.5, 0.8333, 0.2453], ["N", 0.5, 0.3333, 0.2453], ["N", 0.6667, 0.6667, 0.2453], ["N", 0.8333, 1.0, 0.2453], ["N", 0.6667, 0.1667, 0.2453], ["N", 0.8333, 0.5, 0.2453], ["N", 0.0, 0.8333, 0.2453], ["N", 1.0, 0.3333, 0.2453], ["H", 0.3333, 1.0, 0.268], ["H", 0.1667, 0.1667, 0.268], ["H", 0.3333, 0.5, 0.268], ["H", 0.5, 0.8333, 0.268], ["H", 0.6667, 0.6667, 0.268], ["H", 0.6667, 0.1667, 0.268], ["H", 0.8333, 0.5, 0.268], ["H", 0.0, 0.8333, 0.268], ["H", 1.0, 0.3333, 0.268], ["O", 0.3915, 0.6132, 0.8342], ["Lu", 0.3626, 0.8191, 0.8695], ["Lu", 0.6238, 0.4662, 0.6888], ["O", 0.3278, 0.1667, 0.9583], ["Lu", 0.6489, 0.1955, 0.7514], ["O", 0.7715, 0.1405, 0.8448], ["O", 0.9818, 0.4694, 0.9612], ["O", 0.4778, 0.4595, 0.7266], ["O", 0.8169, 0.1873, 0.7261], ["O", 0.0552, 0.933, 0.916], ["O", 0.9894, 0.0131, 0.9619], ["O", 0.8434, 0.7766, 0.8812], ["O", 0.7894, 0.3824, 0.7838], ["O", 0.5064, 0.0178, 0.9003], ["O", 0.3238, 0.1573, 0.666], ["Lu", 0.132, 0.7001, 0.8132], ["O", 0.7962, 0.6412, 0.6671], ["O", 0.2956, 0.6645, 0.705], ["Lu", 0.493, 0.3802, 0.9229], ["O", 0.3219, 0.1352, 0.9049], ["O", 0.9888, 0.9864, 0.6637], ["O", 0.9637, 0.9274, 0.7821], ["O", 0.4933, 0.2389, 0.7713], ["Lu", 0.2561, 0.4767, 0.8667], ["Lu", 0.354, 0.0096, 0.6919], ["O", 0.9999, 0.4819, 0.7314], ["O", 0.5153, 0.0044, 0.7257], ["Lu", 0.0705, 0.1131, 0.8056], ["Hf", 0.9797, 0.3108, 0.9364], ["Hf", 0.907, 0.0972, 0.8695], ["O", 0.3075, 0.8335, 0.7871], ["O", 0.0215, 0.1775, 0.9092], ["Hf", 0.3381, 0.2783, 0.753], ["O", 0.2594, 0.9129, 0.8425], ["O", 0.5545, 0.8869, 0.8444], ["Lu", 0.0734, 0.6736, 0.9387], ["O", 0.6295, 0.3641, 0.8935], ["Hf", 0.8752, 0.5504, 0.7511], ["O", 0.8137, 0.4129, 0.8502], ["Lu", 0.3705, 0.8016, 0.7446], ["O", 0.1959, 0.8676, 0.9619], ["Hf", 0.7596, 0.5655, 0.8749], ["O", 0.2264, 0.8241, 0.9051], ["O", 0.597, 0.0658, 0.7908], ["Lu", 0.8384, 0.7532, 0.8075], ["Lu", 0.3161, 0.2172, 0.8613], ["O", 0.8793, 0.6835, 0.9581], ["Lu", 0.1085, 0.673, 0.6967], ["O", 0.7207, 0.3964, 0.7236], ["Lu", 0.3265, 0.4936, 0.6952], ["O", 0.7531, 0.95, 0.8967], ["O", 0.4813, 0.5052, 0.6649], ["Lu", 0.9015, 0.3247, 0.8151], ["O", 0.4215, 0.6799, 0.8933], ["O", 0.1753, 0.3387, 0.6655], ["O", 0.4725, 0.4966, 0.9587], ["O", 0.3288, 0.3751, 0.8981], ["Hf", 0.3439, 0.9941, 0.9306], ["O", 0.1838, 0.2939, 0.7773], ["O", 0.0258, 0.3214, 0.8562], ["O", 0.7255, 0.59, 0.7733], ["Lu", 0.8442, 0.8248, 0.6931], ["Lu", 0.8279, 0.8098, 0.9288], ["O", 0.8397, 0.2739, 0.9024], ["Hf", 0.3032, 0.4921, 0.7993], ["O", 0.6662, 0.7794, 0.7243], ["O", 0.6677, 0.3285, 0.6654], ["O", 0.5078, 0.9944, 0.6655], ["O", 0.6866, 0.8482, 0.6662], ["Lu", 0.6661, 0.9941, 0.6924], ["O", 0.6307, 0.5968, 0.9047], ["Lu", 0.1466, 0.1499, 0.6891], ["O", 0.2186, 0.852, 0.7281], ["Lu", 0.3411, 0.554, 0.9329], ["O", 0.4563, 0.4499, 0.7857], ["O", 0.3908, 0.629, 0.7637], ["O", 0.8177, 0.1638, 0.6658], ["O", 0.492, 0.2188, 0.8375], ["Lu", 0.6577, 0.0035, 0.9326], ["Hf", 0.9805, 0.4651, 0.8778], ["Lu", 0.6078, 0.4034, 0.8042], ["O", 0.1577, 0.6154, 0.8578], ["O", 0.2908, 0.6709, 0.96], ["Hf", 0.1405, 0.1225, 0.933], ["O", 0.0915, 0.071, 0.8558], ["Hf", 0.6918, 0.9729, 0.8109], ["O", 0.4999, 0.0196, 0.9596], ["Lu", 0.8435, 0.3404, 0.6899], ["O", 0.0028, 0.507, 0.6654], ["O", 0.9383, 0.6002, 0.8995], ["Lu", 0.6402, 0.2024, 0.8706], ["Lu", 0.0196, 0.3026, 0.7488], ["O", 0.937, 0.7128, 0.7222], ["O", 0.0077, 0.7132, 0.7783], ["O", 0.1902, 0.3151, 0.723], ["Lu", 0.3896, 0.0415, 0.8026], ["O", 0.6716, 0.8427, 0.9567], ["O", 0.9023, 0.1607, 0.7908], ["Lu", 0.6176, 0.7457, 0.8662], ["O", 0.2648, 0.3374, 0.8335], ["O", 0.0038, 0.9893, 0.7223], ["Hf", 0.5813, 0.6455, 0.7569], ["O", 0.2808, 0.1192, 0.7243], ["O", 0.658, 0.7918, 0.7912], ["Hf", 0.0905, 0.9156, 0.7494], ["O", 0.8335, 0.9411, 0.8366], ["O", 0.9592, 0.705, 0.8389], ["O", 0.1865, 0.8416, 0.6663], ["O", 0.818, 0.1623, 0.9606], ["O", 0.1552, 0.3214, 0.958], ["O", 0.1073, 0.4856, 0.7981], ["Lu", 0.0714, 0.8632, 0.872], ["O", 0.6601, 0.5815, 0.8387], ["O", 0.125, 0.484, 0.9109], ["O", 0.2277, 0.0759, 0.7827]]}, "structure_after_r2scan": {"lattice_angstrom": [[9.567, 5.524, 0.0], [-9.567, 5.524, 0.0], [0.0, 0.0, 44.954]], "sites_fractional": [["Ga", 0.0007, 0.4989, 0.624], ["Ga", 0.1695, 0.8358, 0.6256], ["Ga", 0.9988, 0.9974, 0.6228], ["Ga", 0.166, 0.3308, 0.6248], ["Ga", 0.3348, 0.6678, 0.6166], ["Ga", 0.3333, 0.1657, 0.6253], ["Ga", 0.499, 0.5002, 0.6248], ["Ga", 0.6725, 0.8333, 0.6266], ["Ga", 0.5025, 0.0024, 0.6237], ["Ga", 0.6666, 0.3317, 0.6248], ["Ga", 0.8312, 0.6608, 0.6248], ["Ga", 0.8336, 0.1663, 0.6233], ["N", 0.1672, 0.6678, 0.6098], ["N", 0.3346, 0.9997, 0.6099], ["N", 0.1675, 0.1657, 0.6096], ["N", 0.3326, 0.4993, 0.6095], ["N", 0.5048, 0.834, 0.6105], ["N", 0.4996, 0.3334, 0.6106], ["N", 0.6663, 0.6664, 0.6103], ["N", 0.8323, 0.9992, 0.6094], ["N", 0.6671, 0.1673, 0.6091], ["N", 0.8342, 0.4977, 0.6096], ["N", 0.0002, 0.8284, 0.6104], ["N", 0.0018, 0.3334, 0.6098], ["Ga", 0.1647, 0.6671, 0.5659], ["Ga", 0.3333, 0.0003, 0.5668], ["Ga", 0.1671, 0.1664, 0.5667], ["Ga", 0.3333, 0.4979, 0.5658], ["Ga", 0.5033, 0.8356, 0.5661], ["Ga", 0.5, 0.3329, 0.5672], ["Ga", 0.6669, 0.6671, 0.5671], ["Ga", 0.8331, 0.9999, 0.5665], ["Ga", 0.667, 0.1676, 0.5664], ["Ga", 0.8329, 0.4996, 0.5667], ["Ga", 0.9998, 0.8322, 0.567], ["Ga", 0.0002, 0.3331, 0.5667], ["N", 0.0, 0.5, 0.5521], ["N", 0.1667, 0.8333, 0.5521], ["N", 0.0, 0.0, 0.5521], ["N", 0.1667, 0.3333, 0.5521], ["N", 0.3333, 0.6667, 0.5521], ["N", 0.3333, 0.1667, 0.5521], ["N", 0.5, 0.5, 0.5521], ["N", 0.6667, 0.8333, 0.5521], ["N", 0.5, 0.0, 0.5521], ["N", 0.6667, 0.3333, 0.5521], ["N", 0.8333, 0.6667, 0.5521], ["N", 0.8333, 0.1667, 0.5521], ["Ga", 0.0, 0.5, 0.5086], ["Ga", 0.1667, 0.8333, 0.5086], ["Ga", 0.0, 0.0, 0.5086], ["Ga", 0.1667, 0.3333, 0.5086], ["Ga", 0.3333, 0.6667, 0.5086], ["Ga", 0.3333, 0.1667, 0.5086], ["Ga", 0.5, 0.5, 0.5086], ["Ga", 0.6667, 0.8333, 0.5086], ["Ga", 0.5, 0.0, 0.5086], ["Ga", 0.6667, 0.3333, 0.5086], ["Ga", 0.8333, 0.6667, 0.5086], ["Ga", 0.8333, 0.1667, 0.5086], ["N", 0.1667, 0.6667, 0.4943], ["N", 0.3333, 1.0, 0.4943], ["N", 0.1667, 0.1667, 0.4943], ["N", 0.3333, 0.5, 0.4943], ["N", 0.5, 0.8333, 0.4943], ["N", 0.5, 0.3333, 0.4943], ["N", 0.6667, 0.6667, 0.4943], ["N", 0.8333, 1.0, 0.4943], ["N", 0.6667, 0.1667, 0.4943], ["N", 0.8333, 0.5, 0.4943], ["N", 0.0, 0.8333, 0.4943], ["N", 1.0, 0.3333, 0.4943], ["Ga", 0.1667, 0.6667, 0.4508], ["Ga", 0.3333, 1.0, 0.4508], ["Ga", 0.1667, 0.1667, 0.4508], ["Ga", 0.3333, 0.5, 0.4508], ["Ga", 0.5, 0.8333, 0.4508], ["Ga", 0.5, 0.3333, 0.4508], ["Ga", 0.6667, 0.6667, 0.4508], ["Ga", 0.8333, 1.0, 0.4508], ["Ga", 0.6667, 0.1667, 0.4508], ["Ga", 0.8333, 0.5, 0.4508], ["Ga", 0.0, 0.8333, 0.4508], ["Ga", 1.0, 0.3333, 0.4508], ["N", 0.0, 0.5, 0.4366], ["N", 0.1667, 0.8333, 0.4366], ["N", 0.0, 0.0, 0.4366], ["N", 0.1667, 0.3333, 0.4366], ["N", 0.3333, 0.6667, 0.4366], ["N", 0.3333, 0.1667, 0.4366], ["N", 0.5, 0.5, 0.4366], ["N", 0.6667, 0.8333, 0.4366], ["N", 0.5, 0.0, 0.4366], ["N", 0.6667, 0.3333, 0.4366], ["N", 0.8333, 0.6667, 0.4366], ["N", 0.8333, 0.1667, 0.4366], ["Ga", 0.0, 0.5, 0.393], ["Ga", 0.1667, 0.8333, 0.393], ["Ga", 0.0, 0.0, 0.393], ["Ga", 0.1667, 0.3333, 0.393], ["Ga", 0.3333, 0.6667, 0.393], ["Ga", 0.3333, 0.1667, 0.393], ["Ga", 0.5, 0.5, 0.393], ["Ga", 0.6667, 0.8333, 0.393], ["Ga", 0.5, 0.0, 0.393], ["Ga", 0.6667, 0.3333, 0.393], ["Ga", 0.8333, 0.6667, 0.393], ["Ga", 0.8333, 0.1667, 0.393], ["N", 0.1667, 0.6667, 0.3788], ["N", 0.3333, 1.0, 0.3788], ["N", 0.1667, 0.1667, 0.3788], ["N", 0.3333, 0.5, 0.3788], ["N", 0.5, 0.8333, 0.3788], ["N", 0.5, 0.3333, 0.3788], ["N", 0.6667, 0.6667, 0.3788], ["N", 0.8333, 1.0, 0.3788], ["N", 0.6667, 0.1667, 0.3788], ["N", 0.8333, 0.5, 0.3788], ["N", 0.0, 0.8333, 0.3788], ["N", 1.0, 0.3333, 0.3788], ["H", 0.3333, 1.0, 0.3561], ["H", 0.1667, 0.1667, 0.3561], ["H", 0.3333, 0.5, 0.3561], ["H", 0.5, 0.8333, 0.3561], ["H", 0.6667, 0.6667, 0.3561], ["H", 0.6667, 0.1667, 0.3561], ["H", 0.8333, 0.5, 0.3561], ["H", 0.0, 0.8333, 0.3561], ["H", 1.0, 0.3333, 0.3561], ["Ga", 0.997, 0.4932, 0.0013], ["Ga", 0.1683, 0.8396, 0.0014], ["Ga", 0.0009, 0.0038, 0.0008], ["Ga", 0.1673, 0.3325, 0.9998], ["Ga", 0.3254, 0.6686, 0.9993], ["Ga", 0.3322, 0.1653, 0.9993], ["Ga", 0.4998, 0.5033, 0.9982], ["Ga", 0.6672, 0.8318, 0.9981], ["Ga", 0.4957, 0.9985, 0.9999], ["Ga", 0.6668, 0.3337, 0.0078], ["Ga", 0.8408, 0.6712, 0.9971], ["Ga", 0.8311, 0.162, 0.001], ["N", 0.1593, 0.6661, 0.0149], ["N", 0.3359, 0.0041, 0.0154], ["N", 0.1702, 0.1694, 0.0147], ["N", 0.3325, 0.5025, 0.0135], ["N", 0.499, 0.8325, 0.0131], ["N", 0.499, 0.3347, 0.0135], ["N", 0.6699, 0.6661, 0.0126], ["N", 0.8304, 0.9973, 0.0149], ["N", 0.665, 0.1652, 0.0147], ["N", 0.8333, 0.5018, 0.0143], ["N", 0.0006, 0.8368, 0.0147], ["N", 0.9989, 0.3283, 0.0149], ["Ga", 0.1663, 0.6671, 0.0579], ["Ga", 0.3337, 0.0007, 0.0581], ["Ga", 0.1669, 0.167, 0.0577], ["Ga", 0.333, 0.5005, 0.057], ["Ga", 0.5002, 0.8327, 0.0569], ["Ga", 0.4975, 0.3336, 0.058], ["Ga", 0.6677, 0.6671, 0.0565], ["Ga", 0.8328, 0.9988, 0.0577], ["Ga", 0.6663, 0.1645, 0.0586], ["Ga", 0.8354, 0.503, 0.0583], ["Ga", 0.9999, 0.8338, 0.0576], ["Ga", 0.0004, 0.3324, 0.058], ["N", 0.0, 0.5, 0.072], ["N", 0.1667, 0.8333, 0.072], ["N", 0.0, 0.0, 0.072], ["N", 0.1667, 0.3333, 0.072], ["N", 0.3333, 0.6667, 0.072], ["N", 0.3333, 0.1667, 0.072], ["N", 0.5, 0.5, 0.072], ["N", 0.6667, 0.8333, 0.072], ["N", 0.5, 0.0, 0.072], ["N", 0.6667, 0.3333, 0.072], ["N", 0.8333, 0.6667, 0.072], ["N", 0.8333, 0.1667, 0.072], ["Ga", 0.0, 0.5, 0.1155], ["Ga", 0.1667, 0.8333, 0.1155], ["Ga", 0.0, 0.0, 0.1155], ["Ga", 0.1667, 0.3333, 0.1155], ["Ga", 0.3333, 0.6667, 0.1155], ["Ga", 0.3333, 0.1667, 0.1155], ["Ga", 0.5, 0.5, 0.1155], ["Ga", 0.6667, 0.8333, 0.1155], ["Ga", 0.5, 0.0, 0.1155], ["Ga", 0.6667, 0.3333, 0.1155], ["Ga", 0.8333, 0.6667, 0.1155], ["Ga", 0.8333, 0.1667, 0.1155], ["N", 0.1667, 0.6667, 0.1298], ["N", 0.3333, 1.0, 0.1298], ["N", 0.1667, 0.1667, 0.1298], ["N", 0.3333, 0.5, 0.1298], ["N", 0.5, 0.8333, 0.1298], ["N", 0.5, 0.3333, 0.1298], ["N", 0.6667, 0.6667, 0.1298], ["N", 0.8333, 1.0, 0.1298], ["N", 0.6667, 0.1667, 0.1298], ["N", 0.8333, 0.5, 0.1298], ["N", 0.0, 0.8333, 0.1298], ["N", 1.0, 0.3333, 0.1298], ["Ga", 0.1667, 0.6667, 0.1733], ["Ga", 0.3333, 1.0, 0.1733], ["Ga", 0.1667, 0.1667, 0.1733], ["Ga", 0.3333, 0.5, 0.1733], ["Ga", 0.5, 0.8333, 0.1733], ["Ga", 0.5, 0.3333, 0.1733], ["Ga", 0.6667, 0.6667, 0.1733], ["Ga", 0.8333, 1.0, 0.1733], ["Ga", 0.6667, 0.1667, 0.1733], ["Ga", 0.8333, 0.5, 0.1733], ["Ga", 0.0, 0.8333, 0.1733], ["Ga", 1.0, 0.3333, 0.1733], ["N", 0.0, 0.5, 0.1876], ["N", 0.1667, 0.8333, 0.1876], ["N", 0.0, 0.0, 0.1876], ["N", 0.1667, 0.3333, 0.1876], ["N", 0.3333, 0.6667, 0.1876], ["N", 0.3333, 0.1667, 0.1876], ["N", 0.5, 0.5, 0.1876], ["N", 0.6667, 0.8333, 0.1876], ["N", 0.5, 0.0, 0.1876], ["N", 0.6667, 0.3333, 0.1876], ["N", 0.8333, 0.6667, 0.1876], ["N", 0.8333, 0.1667, 0.1876], ["Ga", 0.0, 0.5, 0.2311], ["Ga", 0.1667, 0.8333, 0.2311], ["Ga", 0.0, 0.0, 0.2311], ["Ga", 0.1667, 0.3333, 0.2311], ["Ga", 0.3333, 0.6667, 0.2311], ["Ga", 0.3333, 0.1667, 0.2311], ["Ga", 0.5, 0.5, 0.2311], ["Ga", 0.6667, 0.8333, 0.2311], ["Ga", 0.5, 0.0, 0.2311], ["Ga", 0.6667, 0.3333, 0.2311], ["Ga", 0.8333, 0.6667, 0.2311], ["Ga", 0.8333, 0.1667, 0.2311], ["N", 0.1667, 0.6667, 0.2453], ["N", 0.3333, 1.0, 0.2453], ["N", 0.1667, 0.1667, 0.2453], ["N", 0.3333, 0.5, 0.2453], ["N", 0.5, 0.8333, 0.2453], ["N", 0.5, 0.3333, 0.2453], ["N", 0.6667, 0.6667, 0.2453], ["N", 0.8333, 1.0, 0.2453], ["N", 0.6667, 0.1667, 0.2453], ["N", 0.8333, 0.5, 0.2453], ["N", 0.0, 0.8333, 0.2453], ["N", 1.0, 0.3333, 0.2453], ["H", 0.3333, 1.0, 0.268], ["H", 0.1667, 0.1667, 0.268], ["H", 0.3333, 0.5, 0.268], ["H", 0.5, 0.8333, 0.268], ["H", 0.6667, 0.6667, 0.268], ["H", 0.6667, 0.1667, 0.268], ["H", 0.8333, 0.5, 0.268], ["H", 0.0, 0.8333, 0.268], ["H", 1.0, 0.3333, 0.268], ["O", 0.4076, 0.5829, 0.8356], ["Lu", 0.3683, 0.8116, 0.8704], ["Lu", 0.6321, 0.4809, 0.6916], ["O", 0.3333, 0.1639, 0.958], ["Lu", 0.6563, 0.185, 0.7511], ["O", 0.7731, 0.1224, 0.8451], ["O", 0.9768, 0.4613, 0.961], ["O", 0.4611, 0.4243, 0.7272], ["O", 0.822, 0.1828, 0.7247], ["O", 0.0913, 0.9577, 0.9148], ["O", 0.0067, 0.025, 0.9608], ["O", 0.8441, 0.7566, 0.887], ["O", 0.8002, 0.3676, 0.783], ["O", 0.5093, 0.0069, 0.9], ["O", 0.3208, 0.1455, 0.666], ["Lu", 0.1288, 0.6729, 0.8112], ["O", 0.8071, 0.6412, 0.6652], ["O", 0.3068, 0.6585, 0.7061], ["Lu", 0.4988, 0.3714, 0.9213], ["O", 0.3559, 0.1498, 0.9034], ["O", 0.9912, 0.9856, 0.6629], ["O", 0.9707, 0.9184, 0.7815], ["O", 0.5005, 0.2238, 0.7721], ["Lu", 0.2607, 0.4472, 0.8677], ["Lu", 0.3552, 0.0009, 0.6924], ["O", 0.0048, 0.4752, 0.7302], ["O", 0.5224, 0.9933, 0.7249], ["Lu", 0.0767, 0.1021, 0.8059], ["Hf", 0.977, 0.3035, 0.9358], ["Hf", 0.9065, 0.0776, 0.8695], ["O", 0.3112, 0.8168, 0.7897], ["O", 0.0139, 0.1667, 0.9092], ["Hf", 0.3437, 0.2557, 0.7551], ["O", 0.2754, 0.9428, 0.8464], ["O", 0.5444, 0.8667, 0.8416], ["Lu", 0.0835, 0.6632, 0.9385], ["O", 0.6587, 0.3619, 0.898], ["Hf", 0.8794, 0.5408, 0.7505], ["O", 0.8217, 0.4056, 0.8493], ["Lu", 0.3799, 0.7921, 0.7461], ["O", 0.1964, 0.8601, 0.9613], ["Hf", 0.7615, 0.5521, 0.8758], ["O", 0.2296, 0.8174, 0.9049], ["O", 0.5997, 0.0457, 0.7886], ["Lu", 0.8461, 0.7439, 0.8074], ["Lu", 0.3105, 0.1589, 0.8577], ["O", 0.8858, 0.6888, 0.9573], ["Lu", 0.1175, 0.6655, 0.6977], ["O", 0.7229, 0.3891, 0.724], ["Lu", 0.3255, 0.4794, 0.6968], ["O", 0.7569, 0.941, 0.8974], ["O", 0.4832, 0.5008, 0.6653], ["Lu", 0.9047, 0.3061, 0.8158], ["O", 0.4188, 0.6698, 0.8935], ["O", 0.1817, 0.3316, 0.6649], ["O", 0.4839, 0.4934, 0.9578], ["O", 0.3006, 0.3495, 0.9061], ["Hf", 0.342, 0.9905, 0.9302], ["O", 0.191, 0.2806, 0.7773], ["O", 0.0338, 0.312, 0.8556], ["O", 0.7328, 0.5739, 0.7745], ["Lu", 0.8538, 0.8157, 0.6921], ["Lu", 0.8644, 0.8432, 0.9316], ["O", 0.8475, 0.2716, 0.9013], ["Hf", 0.3095, 0.4722, 0.7999], ["O", 0.6707, 0.6816, 0.7193], ["O", 0.6744, 0.339, 0.6656], ["O", 0.5122, 0.0006, 0.6642], ["O", 0.6911, 0.8493, 0.6677], ["Lu", 0.6735, 0.0061, 0.6899], ["O", 0.5891, 0.5521, 0.8941], ["Lu", 0.1467, 0.1416, 0.6898], ["O", 0.2298, 0.8427, 0.7294], ["Lu", 0.3427, 0.5445, 0.9332], ["O", 0.4652, 0.4336, 0.7866], ["O", 0.392, 0.608, 0.7642], ["O", 0.8223, 0.1723, 0.6638], ["O", 0.5124, 0.2099, 0.8374], ["Lu", 0.6559, 0.9919, 0.9326], ["Hf", 0.993, 0.4616, 0.8769], ["Lu", 0.6236, 0.391, 0.8059], ["O", 0.1711, 0.608, 0.856], ["O", 0.2856, 0.6607, 0.9597], ["Hf", 0.1656, 0.1501, 0.9308], ["O", 0.0754, 0.0464, 0.8553], ["Hf", 0.692, 0.9537, 0.8102], ["O", 0.4966, 0.01, 0.9589], ["Lu", 0.8481, 0.3444, 0.6896], ["O", 0.0107, 0.5062, 0.6648], ["O", 0.9556, 0.6011, 0.8975], ["Lu", 0.6519, 0.1965, 0.8726], ["Lu", 0.0211, 0.2968, 0.7496], ["O", 0.9505, 0.7023, 0.7208], ["O", 0.0142, 0.7036, 0.7772], ["O", 0.1741, 0.3014, 0.7223], ["Lu", 0.4005, 0.0287, 0.8032], ["O", 0.682, 0.8404, 0.9571], ["O", 0.905, 0.1423, 0.7915], ["Lu", 0.6087, 0.7201, 0.8643], ["O", 0.2711, 0.306, 0.8345], ["O", 0.0045, 0.9732, 0.722], ["Hf", 0.5812, 0.6137, 0.7579], ["O", 0.2763, 0.1024, 0.7249], ["O", 0.6642, 0.7856, 0.7857], ["Hf", 0.0938, 0.9027, 0.7494], ["O", 0.8147, 0.9037, 0.8374], ["O", 0.9738, 0.7025, 0.8375], ["O", 0.1927, 0.8336, 0.6662], ["O", 0.8149, 0.1554, 0.96], ["O", 0.1569, 0.3218, 0.9582], ["O", 0.1101, 0.4669, 0.797], ["Lu", 0.0694, 0.8397, 0.8739], ["O", 0.6793, 0.5728, 0.8371], ["O", 0.1261, 0.4783, 0.9111], ["O", 0.2359, 0.0614, 0.7839]]}, "definitions": "The barrier for holes is the channel's valence edge less the insulator's, and that for electrons is the insulator's conduction edge less the channel's. By our own rule, the glass's valence edge passes over one filled level for every 20 anions, which in oxides usually puts it 0.2 to 0.7 eV under the highest, and with nitrogen can put it further. Its conduction edge passes over up to as many empty levels that are spread over fewer than ten atoms.", "run_times": ["r²SCAN and HSE06 on the channel's crystal (4 atoms): 11 s on 16 vCPUs (Intel Xeon).", "melt, quench and vibrations of the glass with PET-MAD, 6 runs (98 atoms): 1,496 to 2,487 s each on 4 vCPUs (AMD EPYC, Intel Xeon).", "r²SCAN relaxation of the glass in the DFT code, 6 runs (98 atoms): 164 to 827 s each on 16 vCPUs (AMD EPYC, Intel Xeon).", "levels of the glass in the DFT code, once with HSE06 and twice with dielectric-dependent PBE0, 6 runs (98 atoms): 479 to 1,295 s each on 16 vCPUs (AMD EPYC, Intel Xeon).", "melt and quench of the insulator on the channel with PET-MAD, 10 runs (283 atoms): 950 to 2,119 s each on 16 vCPUs (AMD EPYC, Intel Xeon).", "r²SCAN relaxation of the stack in the DFT code, 10 runs (373 atoms): 383 to 967 s each on 16 vCPUs (AMD EPYC, Intel Xeon)."]}